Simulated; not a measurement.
{"formula": "RbNaZrBr6", "space_group": "P-31c", "property": "band gap", "method": {"name": "HSE06, without phonons or spin–orbit coupling, but for the values that name the coupling", "program": "dft"}, "notes": ["HSE06's band edges were sought on its k-mesh, at points where the ground state's bands lie at or near their edges, and where its own levels pointed to a narrower gap. So a place that symmetry doesn't fix is usually taken from those bands, and is only rough.", "Coordinates of k are in the reciprocal axes of the conventional cell."], "values": {"band_gap_eV": 4.15, "gap_type": "indirect, but nearly direct", "valence_top_at": "near k = (0.2, 0.2, 0)", "conduction_bottom_at": "Γ", "least_direct_gap_eV": 4.17, "least_direct_gap_at": "Γ", "band_gap_with_spin_orbit_eV": 4.06}, "structure": {"cell": {"a": 7.32, "c": 13.893}, "sites": [["Rb", "2b", 0, 0, 0], ["Na", "2c", "1/3", "2/3", 0.25], ["Zr", "2d", "2/3", "1/3", 0.25], ["Br", "12i", 0.0289, 0.3892, 0.6387]], "relaxed_in": "r²SCAN+rVV10", "starting_structure": "a calculated one from the Alexandria database"}, "ground_state": {"method": "r²SCAN+rVV10", "program": "dft", "energy_above_hull_meV_per_atom": 42, "band_gap_eV": 3.37, "magnetic_order": "none"}, "notes_on_the_results": {"notes": ["The gap with spin–orbit coupling is HSE06's, less the 0.09 eV that the coupling takes from the gap in r²SCAN on this structure."], "on_the_method": {"known_error": "In our tests on ten ionic halides to which it gave 4 to 6 eV, HSE06 was 1.1 to 2.6 eV narrower than the measured band gap."}}, "run_times": {"this_property": ["HSE06 single point with band energies (18 atoms, 12 k-points, bands at 4 k-points): 32 s on 16 vCPUs (Intel Xeon).", "r²SCAN single point, 2 runs (18 atoms): 18 s (32 k-points) and 25 s (75 k-points) on 4 vCPUs (Intel Xeon).", "r²SCAN single point with band energies, 2 runs (18 atoms, 32 k-points): 8 s (bands at 22 k-points) and 11 s (bands at 29 k-points) on 16 vCPUs (Intel Xeon).", "r²SCAN+SOC single point with band energies (18 atoms, 32 k-points, with a search for the band edges over many further k-points): 38 s on 16 vCPUs (Intel Xeon).", "Together these used 27 vCPU-minutes.", "Of these, the runs added for a study of the band edges with spin–orbit coupling (methods run: r²SCAN, r²SCAN+SOC) used 18 vCPU-minutes.", "A calculation may also rest on runs that weren't added for it."]}}